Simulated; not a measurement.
{"formula": "Na2CrHf2S6", "space_group": "C2/m", "property": "relaxed structure and formation energy", "method": {"name": "r²SCAN", "program": "dft", "known_error": "On compounds other than oxides and halides in our tests, it missed measured formation enthalpies by 0.06 eV per atom and volumes by 1.6% on average. Its competing phases and elements may have used any of our builds. Put on one zero, their energies agreed within 0.13 meV per atom in nine of ten, but about one magnetic run in fifty ended in another state."}, "notes": ["A learned potential took the relaxation's first steps, and DFT finished it. No distortion of lower symmetry was looked for, except any that an order of spins or orbitals brings, so the crystal may be unstable against one.", "The values with spin–orbit coupling rest on a further run, with no atom moved and the spins started along c. All the others leave it out.", "The hull is built from a list of measured and predicted phases of these elements, in the same method. Most of those were relaxed by a learned potential and then loosely by DFT, which in a few left the potential's cell as it was.", "In our tests the cohesive energies of 22 transition metals missed by 0.4 eV per atom on average, and a compound carries its elements' errors in proportion.", "A label such as S1 counts that element's sites, in the structure's order.", "Our list of phases has no other structure of this formula, so none was compared.", "Its gap is called direct or indirect in the zone of the magnetic cell, which is twice as large as the crystal's primitive cell and folds its bands.", "r²SCAN can choose the wrong magnetic order, or give one to a crystal that really has none.", "r²SCAN puts the magnetic metals Cr, Fe and Co too low in energy beside many of their compounds, so this crystal's energy above the hull may be too high."], "caution": "Some of these results are doubtful; see the notes after them.", "values": {"formation_energy_eV_per_atom": -1.591, "energy_above_hull_meV_per_atom": 7, "cohesive_energy_eV_per_atom": 4.87, "band_gap_eV": 0.38, "gap_is_direct": true, "least_direct_gap_eV": 0.38, "density_g_per_cm3": 4.57, "volume_Å3_per_atom": 21.38, "magnetic_order": "antiferromagnetic", "kind_of_order_is_decided_in_this_method": true, "net_moment_μB_per_formula_unit": 0.0, "formation_energy_with_spin_orbit_eV_per_atom": -1.59, "band_gap_with_spin_orbit_eV": 0.38, "dimensions_of_bonding": 3, "is_polar": false, "nearest_neighbours_Å": {"Cr–S": 2.46, "Hf–S": 2.52, "Na–S": 2.85}, "neighbours": {"Na": "6 S (4 at 2.85 and 2 at 2.87 Å) [NaS₆ octahedron, angles 79 to 102°]", "Cr": "6 S (2 at 2.46 and 4 at 2.62 Å) [CrS₆ octahedron]", "Hf": "6 S (2 at 2.52, 2 at 2.55 and 2 at 2.58 Å) [HfS₆ octahedron, angles 86 to 93°]", "S1": "1 Cr at 2.46 Å, 2 Hf at 2.58 Å and 2 Na at 2.87 Å", "S2": "2 Hf at 2.52 and 2.55 Å, 1 Cr at 2.62 Å and 2 Na at 2.85 Å"}, "shortest_distances_of_other_pairs_Å": {"Na–Na": 3.61, "Hf–Hf": 3.63, "Cr–Hf": 3.66, "Na–Cr": 3.94, "Na–Hf": 3.97}, "lowest_mixture_of_other_formulas": [{"formula": "Na2Cr2HfS6", "space_group": "C2/m", "share_of_atoms": 0.381, "formation_energy_eV_per_atom": -1.43, "structure_is_by_analogy": true}, {"formula": "NaHf4S8", "space_group": "R-3m", "share_of_atoms": 0.338, "formation_energy_eV_per_atom": -1.796, "structure_is_from": "Alexandria"}, {"formula": "Na2HfS3", "space_group": "C2/m", "share_of_atoms": 0.26, "formation_energy_eV_per_atom": -1.72, "structure_is_by_analogy": true}, {"formula": "Cr", "share_of_atoms": 0.022}], "energy_above_that_mixture_meV_per_atom": 7}, "structure": {"cell": {"a": 6.323, "b": 11.081, "c": 7.015, "beta": 106.89}, "sites": [["Na", "4g", 0, 0.1627, 0], ["Cr", "2c", 0, 0, 0.5], ["Hf", "4h", 0, 0.3302, 0.5], ["S", "4i", 0.2583, 0, 0.2959], ["S", "8j", 0.2438, 0.17, 0.7168]], "relaxed_in": "r²SCAN", "before_relaxation": {"source": "a calculated one from the Alexandria database", "space_group": "C2/m", "cell": {"a": 6.199, "b": 10.698, "c": 7.2, "beta": 107}, "sites": [["Na", "4g", 0, 0.1694, 0], ["Cr", "2c", 0, 0, 0.5], ["Hf", "4h", 0, 0.3327, 0.5], ["S", "4i", 0.2475, 0, 0.2906], ["S", "8j", 0.2329, 0.1594, 0.7111]]}}, "notes_on_the_results": {"notes": ["Through its 6 S, Na shares edges with 3 Na, 2 Cr and 4 Hf, and corners with 2 Cr and 4 Hf. Through its 6 S, Cr shares edges with 4 Na and 6 Hf, and corners with 4 Na. Through its 6 S, Hf shares edges with 4 Na, 3 Cr and 3 Hf, and corners with 4 Na.", "The formation energy is relative to bcc Na, antiferromagnetic bcc Cr, hcp Hf and orthorhombic S₈.", "Without a U, the gap in r²SCAN of a compound with moments on an open d shell can be several times too narrow."]}, "run_times": {"relaxation_and_ground_state": ["The learned potential PET-OMat, first guess at the structure, which DFT may not use (11 atoms): 10 s on 4 vCPUs (Intel Xeon).", "r²SCAN single point (11 atoms, 45 k-points, spin-polarised): 17 s on 4 vCPUs (Intel Xeon).", "r²SCAN single point, 11 runs (spin-polarised): from 10 s (11 atoms, 240 k-points, light settings) to 60 s (22 atoms, 120 k-points, light settings) on 16 vCPUs, summing to 4.9 min.", "r²SCAN relaxation (11 atoms, 180 k-points, spin-polarised, 8 steps): 28 s on 16 vCPUs (Intel Xeon).", "r²SCAN single point with band energies, 4 runs (22 atoms, spin-polarised): from 7 s (30 k-points, bands at 9 k-points) to 35 s (256 k-points, bands at 96 k-points) on 16 vCPUs (AMD EPYC), summing to 86 s.", "r²SCAN+SOC single point with band energies (22 atoms, 30 k-points, bands at 9 k-points): 51 s on 16 vCPUs (Intel Xeon).", "Together these used 2.1 vCPU-hours."]}}